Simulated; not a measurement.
{"formula": "BP", "space_group": "F-43m", "property": "the electronic and static permittivities, Born charges and optical vibrations at Γ", "method": {"name": "the dielectric response, starting from the crystal as relaxed in RPBE", "program": "our DFT code", "run_in": "RPBE", "as_run": ["Our DFT code calculated the response to a field and the vibrations at Γ by perturbation theory in RPBE, for the relaxed crystal. The k-mesh may be coarse for the vibrations. It wasn't refined further, since a small error in their forces would change the static permittivity by under 4%."], "by_quantity": ["birefringence: RPBE, of the electrons alone, at long wavelengths; in size", "refractive index: RPBE, of the electrons alone, at long wavelengths"], "in_general": "Perturbation theory gives the electronic permittivity and, except in most magnets, the Born charges. Where it can't take the ground state's functional, another stands in. Harmonic vibrations give the ions' part. Against measurements, r²SCAN's electronic permittivity was typically 5% off (HSE06's 2%), at worst 31% high or 66% low, and the top frequency 3%. Across 120 crystals, r²SCAN's static permittivity was typically 4% off below 20, and 21% above. Our DFT code gives the electrons' response and force constants. A repeat uses VASP. Our own scripts take slopes where runs give only forces or Berry phases, impose symmetry and sum rules, find the modes, and apply Gonze and Lee's formulas."}, "notes": ["Our DFT code calculated the response to a field and the vibrations at Γ by perturbation theory in RPBE, for the relaxed crystal. The k-mesh may be coarse for the vibrations. It wasn't refined further, since a small error in their forces would change the static permittivity by under 4%."], "values": {"electronic_permittivity": 9.14, "static_permittivity": 9.2, "refractive_index": 3.024, "birefringence": 0, "lowest_optical_vibration_at_Γ_in_cm⁻¹": 791, "highest_vibration_at_Γ_without_the_longitudinal_shift_in_cm⁻¹": 791, "highest_vibration_at_Γ_with_the_longitudinal_shift_in_cm⁻¹": 794}, "structure": {"cell": {"a": 4.575}, "sites": [["B", "4a", 0, 0, 0], ["P", "4c", 0.25, 0.25, 0.25]], "relaxed_in": "RPBE", "starting_structure": "a measured one from the Crystallography Open Database"}, "notes_on_the_results": {"notes": ["Electronic permittivity ε∞, with the ions held: 9.14. Well below the gap and above the vibrations, the mean gives a refractive index of 3.024.", "Born charges in e, as means over directions: B −0.42, P +0.42.", "Static permittivity, with the ions free and the cell held: 9.22. The ions' part comes from the vibration at 791 cm⁻¹, whose kinetic energy is 74% B and 26% P.", "Optical vibrations at Γ, without the longitudinal shift, in cm⁻¹: 791* (×3). Those marked * are infrared-active. With the field that a long polar wave brings, the highest frequency in any direction is 794 cm⁻¹."]}, "run_times": {"this_calculation": ["Our DFT code, RPBE DFPT Γ-point phonons, permittivity and Born charges with their ground state (2 atoms, 7×7×7 k-mesh, 8×8×8 k-mesh for the field's response in a reduced basis): 5 s on 4 vCPUs (Intel Xeon)."]}}